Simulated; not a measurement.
{"what": "the O 1s XPS line, atom by atom", "series": ["the O 1s line in this stack, by the atom's bonds and depth, with typical atoms of the commonest and the most unlike bondings", "the O 1s line of O in each bonding at an interface, from that of the amorphous HfO₂ there, by the stack"], "stack": "HfO₂ on GaN(0001)", "model": "The clean cell has 263 atoms and is 11.5 × 11.5 Å in the plane. It repeats 13 Å of GaN and 10 Å of amorphous HfO₂, with no vacuum. The cell is a periodic stack of 13 Å of GaN(0001), at its own r²SCAN lattice in the plane, and 10 Å of amorphous HfO₂, of about 9.7 g/cm³. The channel's two faces have 14 Ga–O, 12 N–Hf, 3 N–H and 1 Ga–H bonds. The film has just enough oxygen to close every shell. The learned potentials NEP89 and PET-MAD melted the film and cooled it over about 110 ps, with restraints that kept the faces' chosen bonds, the layers and a small dipole, and kept it from crystallising. It was chosen from several such quenches for a clean gap and a weak field in the channel, in r²SCAN. r²SCAN made and undid 12 defects in it, to let it settle, and relaxed its atoms and its period. A real interface has many local structures, and this is only one model.", "method": "XPS binding energies by ΔSCF in VASP 6.6.1, with plane waves to 420 eV and PAW potentials, in the screened hybrid HSE06, the meta-GGA r²SCAN and the GGA PBEsol, each self-consistent. A binding energy is the total energy with one core electron taken from one atom, less the ground state's, with the atoms held. The valence electrons relax about the hole. The hole is spherical and has no spin, and the other core electrons are frozen, so there are no multiplets, spin–orbit splittings, satellites or widths. The structures were relaxed beforehand in our DFT code's HSE06. The runs have the one k-point (¼, ¼, ¼). The electron leaves the cell, and the hole's periodic images are removed by this study's own solution of Komsa and Pasquarello's model, with the layers' calculated optical permittivities. That leaves a lone hole at its nearest interface, with the thick layer on each side going on for ever, and with any layer of under 8.5 Å between them as it is. No layer has free carriers. The PAW files are Ga_d, H, Hf_sv_GW, N and O. VASP's warning from BRMIX comes once, as a charged cell's run starts from neutral atoms' densities, and is harmless there. Where mixing didn't settle, a run went on by direct minimisation, and any error from FEXCP is that first try's.", "known_errors": "Against measurements, this study's HSE06 values (r²SCAN's at metals) were off on average by 0.32 eV (28.4%) in 55 shifts of atoms at interfaces or defects (with the right sign in 50 of the 51 of 0.3 eV or more), 0.33 eV (12.1%) in 16 shifts between layers (with the right sign in 16 of the 16 of 0.3 eV or more) and 0.42 eV (42% of a typical shift of 1 eV) in 38 lines counted from another element's or from a metal's Fermi level. Our marks are 25% with nine right signs in ten for each of the first two groups, and 0.5 eV for the third. By those, the first misses. Without GeO₂'s values, whose miss led us to change Ge's PAW file, the first group was 0.29 eV (26.6%) off, and the first misses. 49 more measured values have no calculated one. A measured peak's assignment to a bonding is itself often inferred, and some were measured on another shell, as Ga's and Ge's 3d. Of the shifts in the first two groups, O's 12 were 0.50 eV (32.1%) off. As a test of the frozen core, HSE06's shifts between gas molecules were set against all-electron ΔSCF in PySCF: O 1s was, on average over 15 shifts, 0.02 eV (1%) off. In r²SCAN, a cell of twice the area moved six shifts in three clean stacks by up to 0.04 eV (4% of a shift of 1 eV), and a 4 × 4 mesh of k-points by up to 0.01. A shift between two layers includes this model's interface dipole. Its error can only be judged from the band offsets, which have the functional's own error too. In our DFT code's HSE06 its barrier for holes from GaN into amorphous HfO₂, at its (0001) face, is 0.45 eV (75%) over the median of 5 laboratories' measurements, which span 1.1 eV. In our DFT code's HSE06 its barrier for holes from GaN into amorphous HfO₂, at its (000-1) face, is 0.71 eV (51%) under one laboratory's measurement.", "conventions": "A shift is positive where the binding energy is higher, and counts from a layer's mean line in the clean stack: O 1s from that of the amorphous HfO₂. A mean line is that of the layer's regular inner atoms, with their mean initial state and the mean screening of up to three of them. A shift's initial-state part is that of the core's Kohn–Sham level in the ground state, and its final-state part is the rest, which comes from how the hole is screened. Each binding energy is calculated as a difference from the same line in a gas, and put on an absolute scale by the measured O 1s at 539.9 eV in H₂O (as given in Huang, J. Chem. Theory Comput., 20, 7990, 2024). A shift uses no measured value. The valence edge of GaN is its bulk's, at the layer's middle in the clean stack, in each functional's own bands, and a crystal's includes spin–orbit coupling. Its distance from this cell's last filled level is our DFT code's, with r²SCAN's for PBEsol. A measurement from the Fermi level is higher by that level's height over the edge. An IAO charge is an atom's charge in our DFT code's intrinsic atomic orbitals, in HSE06, without the hole. Atoms keep their numbers in the clean stack. A depth counts from the plane that divides two layers, which an interface's own atoms can lie on either side of. Interface 1 is the Ga face, (0001), of GaN under HfO₂. Interface 2 is the N face, (000-1), of GaN under HfO₂.", "mean_lines": [{"line": "O 1s", "layer": "amorphous HfO₂", "inner_atoms": 37, "of_which_a_hole_counts_in_the_mean": 3, "shift_eV": "the zero", "O 1s binding energy from the valence edge of GaN, eV": {"HSE06": 528.29, "r²SCAN": 528.85, "PBEsol": 529.21}, "standard_deviation_of_their_initial_state_shifts_in_PBEsol_eV": 0.27, "slope_of_the_layer's_initial_state_shifts_along_z_in_PBEsol_eV_per_nm": -0.26, "part of the line that is screening by the other layers, in the continuum model, eV": -0.02}], "atoms_with_a_hole": [{"atom": "O152", "place": "0.9 Å into the amorphous HfO₂ from interface 1", "bonds_angstrom": {"Ga137": 1.904, "Hf223": 2.096, "Hf238": 2.408, "Hf222": 2.494}, "iao_charge": -0.79, "O 1s shift, eV": {"HSE06": 0.43, "r²SCAN": 0.44, "PBEsol": 0.4}, "parts_of_PBEsol's_shift_eV": {"initial_state": 0.5, "final_state": -0.1}}, {"atom": "O164", "place": "1.0 Å into the amorphous HfO₂ from interface 1", "bonds_angstrom": {"Ga149": 1.831, "Hf172": 1.944}, "bond_angles_degrees": [161], "iao_charge": -0.77, "O 1s shift, eV": {"HSE06": -0.66, "r²SCAN": -0.61, "PBEsol": -0.62}, "parts_of_PBEsol's_shift_eV": {"initial_state": -0.49, "final_state": -0.13}}, {"atom": "O157", "place": "1.0 Å into the amorphous HfO₂ from interface 1", "bonds_angstrom": {"Ga142": 1.905, "Hf245": 2.076, "Hf204": 2.186}, "bond_angles_degrees": [114, 117, 123], "iao_charge": -0.79, "O 1s shift, eV": {"HSE06": 0.26, "r²SCAN": 0.28, "PBEsol": 0.22}, "parts_of_PBEsol's_shift_eV": {"initial_state": 0.26, "final_state": -0.04}}, {"atom": "O246", "place": "4.0 Å into the amorphous HfO₂ from interface 1", "bonds_angstrom": {"Hf192": 2.02, "Hf245": 2.135, "Hf177": 2.144}, "bond_angles_degrees": [113, 119, 124], "iao_charge": -0.76, "O 1s shift, eV": {"HSE06": 0.03, "r²SCAN": 0.04, "PBEsol": 0.03}, "parts_of_PBEsol's_shift_eV": {"initial_state": 0.03, "final_state": 0.0}}, {"atom": "O199", "place": "4.8 Å into the amorphous HfO₂ from interface 1", "bonds_angstrom": {"Hf178": 2.074, "Hf172": 2.138, "Hf181": 2.21, "Hf185": 2.282}, "iao_charge": -0.76, "O 1s shift, eV": {"HSE06": 0.17, "r²SCAN": 0.14, "PBEsol": 0.15}, "parts_of_PBEsol's_shift_eV": {"initial_state": 0.12, "final_state": 0.03}}, {"atom": "O234", "place": "5.2 Å into the amorphous HfO₂ from interface 2", "bonds_angstrom": {"Hf214": 2.045, "Hf185": 2.107, "Hf184": 2.156}, "bond_angles_degrees": [104, 105, 149], "iao_charge": -0.77, "O 1s shift, eV": {"HSE06": -0.42, "r²SCAN": -0.42, "PBEsol": -0.4}, "parts_of_PBEsol's_shift_eV": {"initial_state": -0.38, "final_state": -0.02}}, {"atom": "O233", "place": "3.2 Å into the amorphous HfO₂ from interface 2", "bonds_angstrom": {"Hf196": 2.136, "Hf250": 2.19, "Hf184": 2.382, "Hf214": 2.67, "Hf226": 2.743}, "iao_charge": -0.82, "O 1s shift, eV": {"HSE06": -0.26, "r²SCAN": -0.24, "PBEsol": -0.22}, "parts_of_PBEsol's_shift_eV": {"initial_state": 0.08, "final_state": -0.3}}, {"atom": "O237", "place": "1.8 Å into the amorphous HfO₂ from interface 2", "bonds_angstrom": {"Hf255": 1.952, "Hf250": 2.047}, "bond_angles_degrees": [103], "iao_charge": -0.77, "O 1s shift, eV": {"HSE06": -0.74, "r²SCAN": -0.7, "PBEsol": -0.71}, "parts_of_PBEsol's_shift_eV": {"initial_state": -0.46, "final_state": -0.25}}, {"atom": "O254", "place": "1.6 Å into the amorphous HfO₂ from interface 2", "bonds_angstrom": {"Hf214": 2.156, "Hf255": 2.203, "Hf215": 2.28, "Hf250": 2.284}, "iao_charge": -0.82, "O 1s shift, eV": {"HSE06": 0.48, "r²SCAN": 0.46, "PBEsol": 0.42}, "parts_of_PBEsol's_shift_eV": {"initial_state": 0.53, "final_state": -0.11}}], "agreement_of_the_functionals_on_those_shifts": {"margin": 0.1, "all methods": {"on_each_atom's_sign": {"agree": 8, "disagree": 0, "too_close_to_tell": 1}, "on_each_pair's_order": {"agree": 32, "disagree": 0, "too_close_to_tell": 4}}, "r²SCAN against HSE06": {"on_each_atom's_sign": {"agree": 8, "disagree": 0, "too_close_to_tell": 1}, "on_each_pair's_order": {"agree": 32, "disagree": 0, "too_close_to_tell": 4}, "mean_difference": 0.0111, "mean_absolute_difference_as_percent_of_the_mean_size": 5.8, "mean_absolute_difference_in_changes_between_atoms_as_percent_of_their_mean_size": 5.5}, "PBEsol against HSE06": {"on_each_atom's_sign": {"agree": 8, "disagree": 0, "too_close_to_tell": 1}, "on_each_pair's_order": {"agree": 33, "disagree": 0, "too_close_to_tell": 3}, "mean_difference": -0.00222, "mean_absolute_difference_as_percent_of_the_mean_size": 8.1, "mean_absolute_difference_in_changes_between_atoms_as_percent_of_their_mean_size": 8.0}}, "PBEsol's initial-state shifts of all the O atoms, with no hole": [{"layer": "amorphous HfO₂", "bonded_to": "one Ga and one Hf", "atoms": 2, "mean_eV": -0.57, "range_eV": [-0.64, -0.49]}, {"layer": "amorphous HfO₂", "bonded_to": "two Hf and one Ga", "atoms": 11, "mean_eV": 0.21, "range_eV": [-0.37, 0.61]}, {"layer": "amorphous HfO₂", "bonded_to": "three Hf and one Ga", "atoms": 1, "mean_eV": 0.5}, {"layer": "amorphous HfO₂", "bonded_to": "two Hf", "atoms": 1, "mean_eV": -0.46}, {"layer": "amorphous HfO₂", "bonded_to": "three Hf", "atoms": 39, "mean_eV": -0.06, "range_eV": [-0.63, 0.48]}, {"layer": "amorphous HfO₂", "bonded_to": "four Hf", "atoms": 18, "mean_eV": 0.18, "range_eV": [-0.46, 0.65]}, {"layer": "amorphous HfO₂", "bonded_to": "five Hf", "atoms": 1, "mean_eV": 0.08}], "median minutes for one hole on 32 CPUs, with each functional starting from the last one's orbitals": {"PBEsol": 8.0, "r²SCAN": 8.2, "HSE06": 73.2}, "run_times": ["single points of the ground state in VASP, in PBEsol, then r²SCAN, then HSE06 (263 atoms): 7,825 s on 32 vCPUs (AMD EPYC).", "single points with a core hole in VASP, in PBEsol, then r²SCAN, then HSE06, 9 runs (263 atoms): 3,899 to 6,510 s each on 32 vCPUs (AMD EPYC, Intel Xeon)."]}